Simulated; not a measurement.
{"formula": "SrIn2P2", "space_group": "P2_1/m", "property": "orbital make-up of the electronic states", "method": {"name": "r²SCAN+rVV10, with Löwdin's projections of the states", "program": "our DFT code", "known_error": "In our tests on 61 crystals, our DFT code and VASP agreed within 0.05 eV on a centre and 1 point on a share nine times in ten, but another choice of orbitals often changes a share by 10 to 60% of itself, and typically moves a centre by 0.1 eV, or by 0.3 for an early metal's d and 0.7 for a metal's p."}, "notes": ["Our DFT code projects the states on free atoms' orbitals, made orthogonal by Löwdin's method, and our own script averages over energy, so counts and shares are approximate.", "A shell's centre is the mean energy of the middle 80% of its filled states, over all its element's atoms, and its marks are the means around their 10% and 90% points. Its count includes its share of the bonds, so a formally empty shell has one too.", "Energies are from the valence-band top, and states are counted down to −17 eV. A shell may have gaps between its marks, so its centre is a mean and needn't be a level. Weight in a distant band can pull a mark far out, and the centre too.", "The shares of the highest filled and the lowest empty state are means over any states that are degenerate with them. Those within 0.3 eV can differ, since a flatter band nearby can outweigh that state.", "The rest of the states lies in shells that aren't named, such as most elements' outer s, or in no orbital, as between the atoms. Most metals' empty p shells aren't projected on, so their neighbours' counts and shares take in part of that weight.", "The empty d shell of Sr is projected on for the shares, and not for the counts.", "The d shell of Sr is wide enough to take in part of the neighbours' states, so its weight in the filled states can be too high.", "These states are calculated without spin–orbit coupling, which would split In 5p."], "caution": "The crystal's structure or ground state is in some doubt; see the notes after the results.", "values": {"filled_shells": {"In 5s": {"electrons_per_atom": 1.1, "centre_eV": -6.06, "lower_mark_eV": -11.0, "upper_mark_eV": -2.4}, "In 5p": {"electrons_per_atom": 1.8, "centre_eV": null, "lower_mark_eV": null, "upper_mark_eV": -1.2}, "P 3p": {"electrons_per_atom": 4.2, "centre_eV": -2.79, "lower_mark_eV": -5.6, "upper_mark_eV": -1.2}}, "shares_within_0.3_eV_of_the_valence_band_top_percent": {"P 3p": 64, "In 5p": 18, "In 5s": 6, "Sr 4d": 5, "the rest": 6}, "shares_within_0.3_eV_of_the_conduction_band_bottom_percent": {"In 5s": 24, "In 5p": 19, "Sr 4d": 15, "P 3p": 14, "the rest": 28}, "shares_of_the_highest_filled_state_percent": {"P 3p": 68, "In 5p": 17, "In 5s": 6, "Sr 4d": 3, "the rest": 6}, "shares_of_the_lowest_empty_state_percent": {"In 5s": 26, "In 5p": 17, "Sr 4d": 13, "P 3p": 10, "the rest": 34}}, "structure": {"cell": {"a": 9.78, "b": 4.121, "c": 12.813, "beta": 94.15}, "sites": [["Sr", "2e", 0.0588, 0.25, 0.344], ["Sr", "2e", 0.6481, 0.25, 0.9055], ["In", "2e", 0.0388, 0.25, 0.9034], ["In", "2e", 0.2645, 0.25, 0.7847], ["In", "2e", 0.4561, 0.25, 0.3349], ["In", "2e", 0.6928, 0.25, 0.4662], ["P", "2e", 0.1268, 0.25, 0.1038], ["P", "2e", 0.1622, 0.25, 0.5896], ["P", "2e", 0.5816, 0.25, 0.1557], ["P", "2e", 0.708, 0.25, 0.6687]], "relaxed_in": "r²SCAN+rVV10", "starting_structure": "a guess, made by putting other elements into another crystal's structure, and relaxing or resizing it with learned potentials"}, "ground_state": {"method": "r²SCAN+rVV10", "program": "our DFT code", "energy_above_hull_meV_per_atom": 52, "magnetic_order": "none"}, "notes_on_the_results": {"notes": ["Part of In 5p lies far down, among the s bands, which pull its lower mark down to −10.6 eV, and can pull its centre too, which comes out at −4.33 eV, so neither is given as a value.", "The remaining notes are on the crystal's structure and ground state.", "The crystal lies 52 meV per atom above another structure of this formula, a measured one (COD 2017324) in space group P6_3/mmc.", "At its size, the gap in r²SCAN+rVV10 is typically 20 to 40% too narrow, by our tests, and can be under half the real one."]}, "run_times": {"this_property": ["Our DFT code, r²SCAN+rVV10 single point with density of states, 2 runs (20 atoms, 63 k-points, 420-point k-mesh for the density of states): 73 to 77 s each on 16 vCPUs.", "Of these, the runs added for the analysis of the shells (methods run: r²SCAN+rVV10) used 21 vCPU-minutes.", "Of these, the runs added for the analysis of the band edges (methods run: r²SCAN+rVV10) used 19 vCPU-minutes.", "A calculation may also rest on runs that weren't added for it."]}}